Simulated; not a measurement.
{"formula": "MgCoSiO4", "space_group": "Pnma", "property": "infrared spectrum", "method": {"name": "r²SCAN+U (U = 2.3 eV on Co), from the harmonic vibrations at Γ and the Born charges, with those charges from Berry phases, and with the electronic permittivity in HSE06", "program": "dft", "known_error": "In our tests of r²SCAN on 200 measured infrared and Raman lines of 41 crystals, half of the frequencies were within 1.6% and nine in ten within 7%, soft ones worst, but no intensity was compared with a measurement; none of those tests was on a magnet."}, "notes": ["In our tests HSE06's electronic permittivity was 5% below the measured one in MnO, and 7 to 25% below PBEsol+U's in four oxides.", "By symmetry, the optical modes are 11Ag + 7B1g + 11B2g + 7B3g, seen in Raman spectra alone; 13B1u + 9B2u + 13B3u, seen in infrared spectra alone; and 10Au, seen in neither.", "Only a few kinds of bond are examined in naming a mode's motion, so it may also stretch others.", "The lines are at their harmonic, transverse frequencies. Stability away from Γ wasn't calculated. Intensities are areas, averaged over directions and for a mole of the formula as it's written. A relative one has the largest as 100, and is null where symmetry forbids the line. Brackets give the direction of the field that is absorbed. Only the main shares of the kinetic energy are given.", "The remaining notes are on the crystal's structure and ground state.", "In our tests on oxides, the gap in r²SCAN with a U missed measured ones by 0.5 eV on average, and was about as often too wide as too narrow.", "r²SCAN+U can choose the wrong magnetic order, or give one to a crystal that really has none."], "structure": {"cell": {"a": 10.2, "b": 6.02, "c": 4.775}, "sites": [["Mg", "4a", 0, 0, 0], ["Co", "4c", 0.2207, 0.25, 0.4885], ["Si", "4c", 0.4054, 0.25, 0.9262], ["O", "4c", 0.0517, 0.25, 0.7264], ["O", "4c", 0.4118, 0.25, 0.2637], ["O", "8d", 0.1631, 0.5334, 0.2769]], "relaxed_in": "r²SCAN+U (U = 2.3 eV on Co)", "starting_structure": "a calculated one from the Materials Project"}, "values": {"infrared_active_lines": 35, "strongest_line_cm-1": 859, "its_intensity_km_per_mol": 768, "total_intensity_km_per_mol": 4311, "highest_polar_longitudinal_frequency_cm-1": 1063, "lines": [{"frequency_cm-1": 81, "symmetry": "Au", "relative_intensity": null, "raman_active": false, "kinetic_energy": "O 37%, Co 23%, Mg 22%"}, {"frequency_cm-1": 130, "symmetry": "B3u (∥ a)", "relative_intensity": 0, "raman_active": false, "kinetic_energy": "O 45%, Mg 28%, Si 22%", "motion": "shifts SiO₄ groups"}, {"frequency_cm-1": 135, "symmetry": "B3g", "relative_intensity": null, "raman_active": true, "kinetic_energy": "Co 73%, O 21%"}, {"frequency_cm-1": 138, "symmetry": "Ag", "relative_intensity": null, "raman_active": true, "kinetic_energy": "Co 78%, O 17%"}, {"frequency_cm-1": 153, "symmetry": "B1g", "relative_intensity": null, "raman_active": true, "kinetic_energy": "Co 57%, O 31%", "motion": "stretches Co–O"}, {"frequency_cm-1": 172, "symmetry": "Au", "relative_intensity": null, "raman_active": false, "kinetic_energy": "Mg 47%, O 35%"}, {"frequency_cm-1": 174, "symmetry": "B2g", "relative_intensity": null, "raman_active": true, "kinetic_energy": "Co 79%"}, {"frequency_cm-1": 178, "symmetry": "Ag", "relative_intensity": null, "raman_active": true, "kinetic_energy": "Co 78%"}, {"frequency_cm-1": 187, "symmetry": "B2u (∥ b)", "relative_intensity": 0, "raman_active": false, "kinetic_energy": "Mg 62%, O 19%, Co 19%"}, {"frequency_cm-1": 187, "symmetry": "B1u (∥ c)", "relative_intensity": 1, "raman_active": false, "kinetic_energy": "Co 92%"}, {"frequency_cm-1": 191, "symmetry": "B1u (∥ c)", "relative_intensity": 1, "raman_active": false, "kinetic_energy": "O 37%, Mg 25%, Co 19%"}, {"frequency_cm-1": 195, "symmetry": "B3u (∥ a)", "relative_intensity": 1, "raman_active": false, "kinetic_energy": "Co 92%"}, {"frequency_cm-1": 206, "symmetry": "Au", "relative_intensity": null, "raman_active": false, "kinetic_energy": "Co 40%, Mg 33%, O 26%"}, {"frequency_cm-1": 207, "symmetry": "B2g", "relative_intensity": null, "raman_active": true, "kinetic_energy": "Co 60%, O 30%"}, {"frequency_cm-1": 227, "symmetry": "B2u (∥ b)", "relative_intensity": 7, "raman_active": false, "kinetic_energy": "Co 39%, Mg 34%, O 19%"}, {"frequency_cm-1": 228, "symmetry": "B1u (∥ c)", "relative_intensity": 2, "raman_active": false, "kinetic_energy": "Co 42%, Mg 35%, O 17%"}, {"frequency_cm-1": 239, "symmetry": "B3g", "relative_intensity": null, "raman_active": true, "kinetic_energy": "O 90%", "motion": "turns SiO₄ groups"}, {"frequency_cm-1": 257, "symmetry": "B3u (∥ a)", "relative_intensity": 44, "raman_active": false, "kinetic_energy": "Co 49%, O 35%", "motion": "stretches Co–O"}, {"frequency_cm-1": 257, "symmetry": "Ag", "relative_intensity": null, "raman_active": true, "kinetic_energy": "O 51%, Si 29%, Co 19%", "motion": "shifts SiO₄ groups"}, {"frequency_cm-1": 258, "symmetry": "B1g", "relative_intensity": null, "raman_active": true, "kinetic_energy": "O 76%, Co 23%", "motion": "turns SiO₄ groups"}, {"frequency_cm-1": 276, "symmetry": "B2g", "relative_intensity": null, "raman_active": true, "kinetic_energy": "Co 42%, O 30%, Si 28%"}, {"frequency_cm-1": 277, "symmetry": "B2u (∥ b)", "relative_intensity": 6, "raman_active": false, "kinetic_energy": "Mg 81%"}, {"frequency_cm-1": 278, "symmetry": "Au", "relative_intensity": null, "raman_active": false, "kinetic_energy": "Mg 68%, O 26%"}, {"frequency_cm-1": 280, "symmetry": "Ag", "relative_intensity": null, "raman_active": true, "kinetic_energy": "O 56%, Si 24%, Co 20%", "motion": "shifts SiO₄ groups"}, {"frequency_cm-1": 286, "symmetry": "B3u (∥ a)", "relative_intensity": 2, "raman_active": false, "kinetic_energy": "Mg 77%"}, {"frequency_cm-1": 294, "symmetry": "B1g", "relative_intensity": null, "raman_active": true, "kinetic_energy": "O 62%, Si 29%", "motion": "shifts SiO₄ groups"}, {"frequency_cm-1": 295, "symmetry": "B2u (∥ b)", "relative_intensity": 2, "raman_active": false, "kinetic_energy": "O 79%, Mg 19%", "motion": "turns SiO₄ groups"}, {"frequency_cm-1": 298, "symmetry": "B3g", "relative_intensity": null, "raman_active": true, "kinetic_energy": "O 48%, Si 36%, Co 16%", "motion": "shifts SiO₄ groups"}, {"frequency_cm-1": 300, "symmetry": "B1u (∥ c)", "relative_intensity": 0, "raman_active": false, "kinetic_energy": "Mg 47%, Si 30%, O 20%"}, {"frequency_cm-1": 302, "symmetry": "B2g", "relative_intensity": null, "raman_active": true, "kinetic_energy": "O 59%, Si 31%", "motion": "shifts SiO₄ groups"}, {"frequency_cm-1": 307, "symmetry": "Au", "relative_intensity": null, "raman_active": false, "kinetic_energy": "O 50%, Mg 36%"}, {"frequency_cm-1": 311, "symmetry": "Ag", "relative_intensity": null, "raman_active": true, "kinetic_energy": "O 97%", "motion": "turns SiO₄ groups"}, {"frequency_cm-1": 326, "symmetry": "B1g", "relative_intensity": null, "raman_active": true, "kinetic_energy": "O 90%", "motion": "turns SiO₄ groups"}, {"frequency_cm-1": 333, "symmetry": "B2g", "relative_intensity": null, "raman_active": true, "kinetic_energy": "O 99%", "motion": "turns SiO₄ groups"}, {"frequency_cm-1": 343, "symmetry": "Au", "relative_intensity": null, "raman_active": false, "kinetic_energy": "O 86%", "motion": "turns SiO₄ groups"}, {"frequency_cm-1": 356, "symmetry": "B3g", "relative_intensity": null, "raman_active": true, "kinetic_energy": "O 100%", "motion": "turns SiO₄ groups"}, {"frequency_cm-1": 360, "symmetry": "B1u (∥ c)", "relative_intensity": 6, "raman_active": false, "kinetic_energy": "O 84%", "motion": "turns SiO₄ groups"}, {"frequency_cm-1": 375, "symmetry": "B3u (∥ a)", "relative_intensity": 2, "raman_active": false, "kinetic_energy": "O 90%", "motion": "turns SiO₄ groups"}, {"frequency_cm-1": 391, "symmetry": "B1u (∥ c)", "relative_intensity": 52, "raman_active": false, "kinetic_energy": "Mg 52%, O 42%"}, {"frequency_cm-1": 396, "symmetry": "B2u (∥ b)", "relative_intensity": 7, "raman_active": false, "kinetic_energy": "O 94%", "motion": "turns SiO₄ groups"}, {"frequency_cm-1": 397, "symmetry": "B3u (∥ a)", "relative_intensity": 0, "raman_active": false, "kinetic_energy": "Mg 66%, O 29%", "motion": "stretches Mg–O"}, {"frequency_cm-1": 397, "symmetry": "B1g", "relative_intensity": null, "raman_active": true, "kinetic_energy": "O 99%", "motion": "bends SiO₄ groups"}, {"frequency_cm-1": 416, "symmetry": "B2g", "relative_intensity": null, "raman_active": true, "kinetic_energy": "O 94%", "motion": "bends SiO₄ groups"}, {"frequency_cm-1": 417, "symmetry": "B2u (∥ b)", "relative_intensity": 30, "raman_active": false, "kinetic_energy": "Mg 70%, O 23%", "motion": "stretches Mg–O"}, {"frequency_cm-1": 418, "symmetry": "Ag", "relative_intensity": null, "raman_active": true, "kinetic_energy": "O 93%", "motion": "bends SiO₄ groups"}, {"frequency_cm-1": 421, "symmetry": "Au", "relative_intensity": null, "raman_active": false, "kinetic_energy": "Mg 68%, O 26%", "motion": "stretches Mg–O"}, {"frequency_cm-1": 433, "symmetry": "B3g", "relative_intensity": null, "raman_active": true, "kinetic_energy": "O 98%", "motion": "bends SiO₄ groups"}, {"frequency_cm-1": 446, "symmetry": "B3u (∥ a)", "relative_intensity": 21, "raman_active": false, "kinetic_energy": "Mg 53%, O 45%", "motion": "stretches Mg–O"}, {"frequency_cm-1": 456, "symmetry": "B1u (∥ c)", "relative_intensity": 4, "raman_active": false, "kinetic_energy": "O 66%, Mg 21%", "motion": "bends SiO₄ groups"}, {"frequency_cm-1": 464, "symmetry": "Au", "relative_intensity": null, "raman_active": false, "kinetic_energy": "O 78%", "motion": "bends SiO₄ groups"}, {"frequency_cm-1": 470, "symmetry": "B2u (∥ b)", "relative_intensity": 12, "raman_active": false, "kinetic_energy": "O 80%", "motion": "bends SiO₄ groups"}, {"frequency_cm-1": 496, "symmetry": "B3u (∥ a)", "relative_intensity": 17, "raman_active": false, "kinetic_energy": "O 57%, Mg 23%, Si 20%", "motion": "bends SiO₄ groups"}, {"frequency_cm-1": 496, "symmetry": "B1u (∥ c)", "relative_intensity": 14, "raman_active": false, "kinetic_energy": "Mg 70%, O 29%", "motion": "stretches Mg–O"}, {"frequency_cm-1": 503, "symmetry": "B2u (∥ b)", "relative_intensity": 25, "raman_active": false, "kinetic_energy": "O 80%", "motion": "bends SiO₄ groups"}, {"frequency_cm-1": 504, "symmetry": "Au", "relative_intensity": null, "raman_active": false, "kinetic_energy": "O 80%", "motion": "bends SiO₄ groups"}, {"frequency_cm-1": 513, "symmetry": "B1u (∥ c)", "relative_intensity": 5, "raman_active": false, "kinetic_energy": "O 85%", "motion": "bends SiO₄ groups"}, {"frequency_cm-1": 517, "symmetry": "B3u (∥ a)", "relative_intensity": 5, "raman_active": false, "kinetic_energy": "O 74%, Mg 18%", "motion": "bends SiO₄ groups"}, {"frequency_cm-1": 518, "symmetry": "Ag", "relative_intensity": null, "raman_active": true, "kinetic_energy": "O 82%, Si 17%", "motion": "bends SiO₄ groups"}, {"frequency_cm-1": 551, "symmetry": "B2g", "relative_intensity": null, "raman_active": true, "kinetic_energy": "O 86%", "motion": "bends SiO₄ groups"}, {"frequency_cm-1": 570, "symmetry": "B3g", "relative_intensity": null, "raman_active": true, "kinetic_energy": "O 87%", "motion": "bends SiO₄ groups"}, {"frequency_cm-1": 575, "symmetry": "B1g", "relative_intensity": null, "raman_active": true, "kinetic_energy": "O 88%", "motion": "bends SiO₄ groups"}, {"frequency_cm-1": 594, "symmetry": "B1u (∥ c)", "relative_intensity": 18, "raman_active": false, "kinetic_energy": "O 68%, Si 27%", "motion": "bends SiO₄ groups"}, {"frequency_cm-1": 600, "symmetry": "Ag", "relative_intensity": null, "raman_active": true, "kinetic_energy": "O 76%, Si 24%", "motion": "bends SiO₄ groups"}, {"frequency_cm-1": 605, "symmetry": "B3u (∥ a)", "relative_intensity": 0, "raman_active": false, "kinetic_energy": "O 67%, Si 25%", "motion": "bends SiO₄ groups"}, {"frequency_cm-1": 615, "symmetry": "B2g", "relative_intensity": null, "raman_active": true, "kinetic_energy": "O 76%, Si 23%", "motion": "bends SiO₄ groups"}, {"frequency_cm-1": 811, "symmetry": "Ag", "relative_intensity": null, "raman_active": true, "kinetic_energy": "O 71%, Si 29%", "motion": "stretches Si–O"}, {"frequency_cm-1": 823, "symmetry": "B2g", "relative_intensity": null, "raman_active": true, "kinetic_energy": "O 69%, Si 31%", "motion": "stretches Si–O antisymmetrically"}, {"frequency_cm-1": 823, "symmetry": "B3u (∥ a)", "relative_intensity": 28, "raman_active": false, "kinetic_energy": "O 88%", "motion": "stretches Si–O"}, {"frequency_cm-1": 829, "symmetry": "B1u (∥ c)", "relative_intensity": 0, "raman_active": false, "kinetic_energy": "O 98%", "motion": "stretches Si–O symmetrically"}, {"frequency_cm-1": 843, "symmetry": "Ag", "relative_intensity": null, "raman_active": true, "kinetic_energy": "O 87%", "motion": "stretches Si–O"}, {"frequency_cm-1": 846, "symmetry": "B2g", "relative_intensity": null, "raman_active": true, "kinetic_energy": "O 88%", "motion": "stretches Si–O"}, {"frequency_cm-1": 856, "symmetry": "B3u (∥ a)", "relative_intensity": 60, "raman_active": false, "kinetic_energy": "O 71%, Si 27%", "motion": "stretches Si–O antisymmetrically"}, {"frequency_cm-1": 859, "symmetry": "B2u (∥ b)", "relative_intensity": 100, "raman_active": false, "kinetic_energy": "O 59%, Si 41%", "motion": "stretches Si–O antisymmetrically"}, {"frequency_cm-1": 865, "symmetry": "B3g", "relative_intensity": null, "raman_active": true, "kinetic_energy": "O 56%, Si 44%", "motion": "stretches Si–O antisymmetrically"}, {"frequency_cm-1": 883, "symmetry": "Au", "relative_intensity": null, "raman_active": false, "kinetic_energy": "O 56%, Si 43%", "motion": "stretches Si–O antisymmetrically"}, {"frequency_cm-1": 891, "symmetry": "B1g", "relative_intensity": null, "raman_active": true, "kinetic_energy": "O 54%, Si 46%", "motion": "stretches Si–O antisymmetrically"}, {"frequency_cm-1": 945, "symmetry": "B1u (∥ c)", "relative_intensity": 10, "raman_active": false, "kinetic_energy": "O 57%, Si 40%", "motion": "stretches Si–O antisymmetrically"}, {"frequency_cm-1": 968, "symmetry": "Ag", "relative_intensity": null, "raman_active": true, "kinetic_energy": "O 57%, Si 43%", "motion": "stretches Si–O antisymmetrically"}, {"frequency_cm-1": 974, "symmetry": "B1u (∥ c)", "relative_intensity": 76, "raman_active": false, "kinetic_energy": "O 55%, Si 44%", "motion": "stretches Si–O antisymmetrically"}, {"frequency_cm-1": 978, "symmetry": "B2g", "relative_intensity": null, "raman_active": true, "kinetic_energy": "O 57%, Si 43%", "motion": "stretches Si–O antisymmetrically"}, {"frequency_cm-1": 984, "symmetry": "B3u (∥ a)", "relative_intensity": 1, "raman_active": false, "kinetic_energy": "O 54%, Si 46%", "motion": "stretches Si–O antisymmetrically"}]}, "ground_state": {"method": "r²SCAN+U", "program": "dft", "energy_above_hull_meV_per_atom": 13, "magnetic_order": "antiferromagnetic"}, "notes_on_the_results": {"notes": ["The Born charges, as means over directions and each element's atoms, are 2.06 for Mg, 2.25 for Co, 3.04 for Si and −1.84 for O. A line's dipole needn't follow from the mean Born charges, since their principal values run from −2.42 to −1.42 for O."]}, "run_times": {"this_property": ["r²SCAN+U finite-difference Γ-point phonons with their ground state (28 atoms, 36 k-points, spin-polarised): 17 min on 16 vCPUs (Intel Xeon).", "r²SCAN+U single point with Berry-phase polarisation, 26 runs (28 atoms, 60 k-points, spin-polarised): 19 to 97 s each on 16 vCPUs, summing to 18 min.", "HSE06 single point (28 atoms, 12 k-points, spin-polarised): 2.7 min on 16 vCPUs (AMD EPYC).", "HSE06 DFPT permittivity and Born charges with their ground state (28 atoms, 12 k-points, further k-points of its own for the field's response, spin-polarised): 6.8 min on 32 vCPUs (Intel Xeon).", "Together these used 14 vCPU-hours."]}}